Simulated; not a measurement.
{"formula": "BaNiScSe3", "space_group": "P-1", "property": "electric field gradients and quadrupole couplings", "method": {"name": "r²SCAN+rVV10", "program": "our DFT code", "known_error": "In our tests on 74 crystals, none a known magnet or with a U, 83 quadrupole couplings lay typically 10% from the measured ones, but small ones can be far off, and in four salts with nearly degenerate d orbitals Fe's Mössbauer splittings were mostly 1.6 to 3 times too large."}, "notes": ["The gradients are for atoms at rest. Vzz is the tensor's principal value of largest size. A coupling is the size of eQVzz/h, for the isotope's tabulated quadrupole moment Q (Stone, IAEA, INDC(NDS)-0833, 2021). A site's number counts its element's sites in the structure's order.", "The gradient at Ni is less sure than the known error says. In our repeats of gradients over 0.3 × 10²¹ V/m² that passed our other checks, our DFT code's and VASP's sizes differed by over a quarter at 17 of 48 sites of Ni and 12 of 44 of Ir, against 4% of all others.", "The gradients are those of the magnetic state, whose order, uneven filling of the orbitals or slight distortion can give a site a gradient or an asymmetry that the structure's symmetry forbids. Where it makes a site's atoms differ, the largest is given. An NQR line leaves out the hyperfine field of that order, which would split it.", "The remaining notes are on the crystal's structure and ground state.", "r²SCAN's large moments can open a gap in a chalcogenide or pnictide of Fe, Co or Ni that is really a metal, as FeSe is, though a real gap may also be over twice as wide.", "r²SCAN+rVV10 can choose the wrong magnetic order, or give one to a crystal that really has none."], "structure": {"cell": {"a": 3.994, "b": 8.522, "c": 9.06, "alpha": 72.55, "beta": 89.6, "gamma": 89.71}, "sites": [["Ba", "2i", 0.2423, 0.2956, 0.2477], ["Ni", "2i", 0.2128, 0.4258, 0.5802], ["Sc", "2i", 0.2446, 0.8224, 0.1549], ["Se", "2i", 0.2533, 0.9594, 0.8413], ["Se", "2i", 0.2548, 0.3873, 0.8617], ["Se", "2i", 0.2689, 0.7233, 0.4626]], "relaxed_in": "r²SCAN+rVV10", "starting_structure": "a calculated one from the Alexandria database"}, "values": {"sites": {"Ba": {"Vzz_1e21_V_per_m2": -5.89, "asymmetry": 0.23, "isotope": "137Ba", "quadrupole_coupling_size_MHz": 33.6, "highest_NQR_line_MHz": 17.0}, "Ni": {"Vzz_1e21_V_per_m2": 5.28, "asymmetry": 0.35, "isotope": "61Ni", "quadrupole_coupling_size_MHz": 20.7, "highest_NQR_line_MHz": 10.5}, "Sc": {"Vzz_1e21_V_per_m2": -1.04, "asymmetry": 0.55, "Vzz_axis": "towards a neighbouring Se", "isotope": "45Sc", "quadrupole_coupling_size_MHz": 5.54, "highest_NQR_line_MHz": 1.15}, "Se1": {"Vzz_1e21_V_per_m2": -2.07, "asymmetry": 0.33}, "Se2": {"Vzz_1e21_V_per_m2": 6.61, "asymmetry": 0.38}, "Se3": {"Vzz_1e21_V_per_m2": -11.5, "asymmetry": 0.33}}}, "ground_state": {"method": "r²SCAN+rVV10", "program": "our DFT code", "energy_above_hull_meV_per_atom": 37, "magnetic_order": "antiferromagnetic"}, "notes_on_the_results": {"notes": ["The remaining notes are on the crystal's structure and ground state.", "The crystal's relaxation began in space group P2_1/m with 12 atoms in the primitive cell, and didn't keep that symmetry."]}, "run_times": {"this_property": ["Our DFT code, r²SCAN+rVV10 single point with electric field gradients (24 atoms, 72 k-points, spin-polarised): 1.7 min on 16 vCPUs (AMD EPYC)."]}}